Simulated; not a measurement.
{"formula": "La3Ir2Ga3", "space_group": "Cmcm", "property": "optical response and colour of a metal", "method": {"name": "r²SCAN", "program": "dft", "known_error": "In our tests on 21 metals, its reflectance near 633 nm missed the measured one by 4 percentage points in the median, but by 19 to 28 in copper, TiN and AuAl₂, and in an earlier test by 38 in VN."}, "notes": ["The spectrum is that of independent particles, without local fields or spin–orbit coupling. The free electrons' damping isn't calculated, but taken as 0.1 eV. The transitions between bands are smeared by 0.1 eV, and their lifetimes, which would smooth peaks and dips, are left out.", "A reflectance is a flat surface's at normal incidence, and the colour is that of its mirror reflection in daylight. They and ε are means over polarisations. The film is free-standing and has that mean ε, and the sunlight is AM1.5G. The sphere is far smaller than the wavelength, and a value for a range is a mean over photon energy.", "r²SCAN misplaces the f levels of La, so the transitions from or to them are unreliable.", "The lowest plasmon is taken as the first energy at which ε₁ rises through zero with an ε₂ under 2, or under 5 if that zero is sharp. The strongest peak of energy loss can lie far higher. Over 8 eV ε₁ often grazes zero, so the plasmon can be many eV wide, and another zero could have counted. Its energy hasn't been tested against measurement."], "values": {"unscreened_plasma_energy_of_free_electrons_eV": 3.24, "least_unscreened_plasma_energy_over_polarisations_eV": 2.81, "polarisation_of_plasmon_and_onset": "along a", "lowest_plasmon_eV": 13.17, "interband_onset_eV": null, "reflectance_percent": {"450 nm": 52, "550 nm": 52, "633 nm": 53, "650 nm": 53}, "permittivity_at_633_nm": {"ε1": -1.2, "ε2": 19}, "interband_ε2": {"0.5 eV": 85, "0.75 eV": 52, "1 eV": 35, "1.25 eV": 25, "1.5 eV": 21, "2 eV": 18, "3 eV": 13, "5 eV": 7.3}, "plasmonic_quality_−ε1/ε2_at_633_nm": 0.06, "colour_CIELAB": {"L*": 77, "a*": 0, "b*": 0, "C*": 0}, "sunlight_absorbed_by_an_opaque_piece_percent": 41, "daylight_through_a_10_nm_film_percent": 25, "width_of_hyperbolic_range_eV": 0.0, "absorption_of_a_small_sphere_in_water_um2_per_um3": {"400 to 700 nm": 16, "700 to 1350 nm": 6.1}, "mean_interband_ε2_from_800_to_2500_nm": 40}, "structure": {"cell": {"a": 4.251, "b": 11.056, "c": 15.682}, "sites": [["La", "4c", 0, 0.1616, 0.25], ["La", "8f", 0, 0.4396, 0.1055], ["Ir", "8f", 0, 0.2752, 0.6126], ["Ga", "4c", 0, 0.8646, 0.25], ["Ga", "8f", 0, 0.1623, 0.0343]], "relaxed_in": "r²SCAN", "starting_structure": "a calculated one from the Alexandria database"}, "ground_state": {"method": "r²SCAN", "program": "dft", "energy_above_hull_meV_per_atom": 35, "magnetic_order": "none"}, "notes_on_the_results": {"notes": ["The free electrons' plasma energy is 3.24 eV (3.9 along a, 2.9 along b and 2.8 along c). The plasmon is given for light polarised along a, where the crystal conducts best. With the transitions between bands, the lowest plasmon lies at 13.17 eV, where that polarisation's ε₁ rises through zero and ε₂, with the free electrons' part, is 0.82.", "For light polarised along a, the ε₂ of the transitions between bands is already over 1 at 0.3 eV, the lowest energy that is looked at, so no onset is given. A clear window, in which it stays under 1 just above the plasmon, is looked for only where the plasmon lies under 5 eV.", "At 633 nm, by axis, ε is −3.5 + 20i along a, 2.0 + 14i along b and −2.1 + 21i along c. Depending on the polarisation, it reflects 57% along a, 46% along b and 57% along c, a contrast of 12 points by the unrounded values.", "The absorption of a small sphere of it in water has no strong, clear peak between 0.5 and 5 eV, but rises to 72 μm² per μm³ by 5 eV. The sphere's plasmon needs ε₁ near −3.5 and a small ε₂.", "From 1.62 eV to 3.04 eV, ε₁ is negative for one polarisation and positive for another, and that is the widest of several such stretches. But to count as hyperbolic it has to be larger in size than ε₂ in both, and no such range is 0.05 eV wide. Within that stretch it comes nearest at 2.16 eV, where ε is −3.8 + 19i along a, 3.5 + 14i along b and −1.8 + 19i along c."]}, "run_times": {"this_property": ["r²SCAN single point with independent-particle optics (16 atoms, 160 k-points, 40-point k-mesh for the optics, 305 bands, k·p interpolation between the k-points): 4.0 min on 4 vCPUs (AMD EPYC)."]}}